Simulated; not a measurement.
{"formula": "HfRh8", "space_group": "I4/mmm", "property": "electric field gradients and quadrupole couplings", "method": {"name": "r²SCAN", "program": "dft", "known_error": "In our tests on 74 crystals, 83 quadrupole couplings of various elements lay typically 10% from the measured ones, and within 25% four times in five, though small ones can be far off."}, "notes": ["The gradients are for atoms at rest. Vzz is the tensor's principal value of largest size. A coupling is the size of eQVzz/h, for the isotope's tabulated quadrupole moment Q (Stone, IAEA, INDC(NDS)-0833, 2021). A site's number counts its element's sites in the structure's order.", "Spin–orbit coupling is left out, which can move the gradients at and beside Hf. In our tests it moved some heavy elements' by next to nothing, and Bi's in Bi₂Se₃ by over half."], "caution": "Some of these results are doubtful; see the notes after them.", "structure": {"cell": {"a": 8.199, "c": 3.846}, "sites": [["Hf", "2a", 0, 0, 0], ["Rh", "8h", 0.3318, 0.3318, 0], ["Rh", "8i", 0.3356, 0, 0]], "relaxed_in": "r²SCAN", "starting_structure": "a calculated one from the Open Quantum Materials Database"}, "values": {"sites": {"Hf": {"Vzz_1e21_V_per_m2": -0.45, "asymmetry": 0.0, "Vzz_axis": "along c", "isotope": "177Hf", "quadrupole_coupling_size_MHz": 36.9, "highest_NQR_line_MHz": 7.91}, "Rh1": {"Vzz_1e21_V_per_m2": -0.29, "asymmetry": 0.4}, "Rh2": {"Vzz_1e21_V_per_m2": 1.95, "asymmetry": 0.8}}}, "ground_state": {"method": "r²SCAN", "program": "dft", "energy_above_hull_meV_per_atom": 58, "magnetic_order": "none"}, "notes_on_the_results": {"notes": ["At Hf, a coarser mesh of k-points changes the gradient by 8%.", "At Rh1 and Rh2, a coarser mesh of k-points may change the gradient by up to a quarter, or by 0.04 × 10²¹ V/m² where it is small.", "Where the asymmetry is near 1, Vzz's sign and axis say little."]}, "run_times": {"this_property": ["r²SCAN single point with electric field gradients (9 atoms, 3,000 k-points): 14 s on 16 vCPUs (AMD EPYC).", "r²SCAN single point with electric field gradients (9 atoms, 1,536 k-points): 69 s on 4 vCPUs (Intel Xeon).", "Together these used 8.3 vCPU-minutes."]}}